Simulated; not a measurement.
{"material": "Sb(0001) on NbC(001) (rock salt structure)", "family": "metal films on conducting carbides and nitrides", "design": {"metal": "Sb(0001)", "substrate": "NbC(001)"}, "interface": "Sb(0001) on NbC(001) (rock salt structure)", "metal_structure": "α-arsenic", "model": "A clean film on a clean face, at 0 K. It is strained to a common cell with at least six of its atoms to a layer, and never to a smaller one or a multiple of that, even where the two lattices match, so it usually meets the face at many different sites. The work of adhesion is the work to part them, or twice the metal's surface energy if that is less. The contact angle follows from it by the Young–Dupré equation.", "method": "r²SCAN+rVV10 with PAW at 450 eV, in the DFT code. The learned potential PET-MAD searched for the face's reconstruction and the film's placing, and DFT relaxed the lowest that it found, with the ceramic's lower half held and the film's outer layers rigid. There is no dipole correction. Each material's crystal and surface energy, and an insulator's band edges, were calculated once beforehand, and aren't among this design's timed runs.", "check_against_measurements": {"summary": "The work of adhesion was compared with published wetting, mostly read at second hand (Samsonov 1980, Xiao 1996, Nicholas 1998, Frage 2002, and others). Nearly all is of liquid drops, whose works were divided by 0.78, the median ratio of the liquids' measured tensions to the calculated surface energies. Only six pairs on these crystals were scored, too few for a verdict. Changes between Ag, Cu, Co and Ni on TiN were 0.89 J/m² off, against 1.68 for predicting none. The one change of substrate was 2.7 J/m² off, against a single doubtful angle for Co on ZrN, so the least change is supported only for a change of metal. On TiN and TiC, Ag, Cu, Co and Sn came out 0.5 to 1.2 J/m² too high. Pairs that reacted in the laboratory or were disputed were left out, though some are allowed here, such as Co on TiC. The angle was not scored, and the height is unchecked. Those six are all on the rock salt structure. Two that were found later, Cu on Mo₂C and Ag on Ti₂SnC, were missed by 0.1 and 0.2 J/m². The second was calculated to wet fully, so its value is just twice silver's surface energy. The other structures are unchecked, as are films of Sb, Bi and compounds.", "properties": {"work of adhesion": {"bar": "missed, with an error in a change of 1.30 J/m² where at most 0.45 was allowed, on 4 independent changes where 8 were needed", "least_change_taken_as_resolved": "1.5 J/m²"}}}, "work_of_adhesion_J_per_m2": 0.6, "work_to_part_J_per_m2": 0.71, "work_to_part_before_sides_relax_J_per_m2": 0.81, "work_to_part_by_PET_MAD_J_per_m2": 0.33, "given_back_as_sides_relax_J_per_m2": {"film": 0.03, "ceramic": 0.07}, "contact_angle_degrees": 0, "metal_surface_energy_J_per_m2": 0.3, "ceramic_surface_energy_mean_of_both_faces_J_per_m2": 1.97, "first_layer_above_highest_ceramic_atom_angstrom": 2.82, "first_layer_to_nearest_ceramic_atom": {"Sb–Nb": {"least_angstrom": 3.03, "mean_angstrom": 3.16, "film_atoms": 7, "film_atoms_near_the_least": 6, "near_means_within_angstrom": 0.35}, "Sb–C": {"least_angstrom": 2.86, "mean_angstrom": 3.2, "film_atoms": 7, "film_atoms_near_the_least": 4, "near_means_within_angstrom": 0.35}}, "in_the_top_angstrom_of_a_cell_of_the_bare_face": "1 C and 1 Nb", "area_angstrom2": 110.2, "film_principal_strains": [0.0341, -0.0618], "angle_as_laid_between_film_shortest_in_plane_bond_and_face_shortest_repeat_degrees": 12.5, "k_mesh": [6, 1, 1], "crystals": ["Sb is indexed in R-3m, with a = 4.328 Å, c = 11.344 Å, as DFT relaxed it. It started from the Crystallography Open Database's entry 9009655, which PET-MAD relaxed first."], "structure_relaxed_by_PET_MAD": {"cell_angstrom": [[3.165, 3.165, 0.0], [-18.987, 15.823, 0.0], [0.0, 0.0, 30.117]], "elements": ["Nb", "Nb", "Nb", "Nb", "Nb", "Nb", "Nb", "Nb", "Nb", "Nb", "Nb", "C", "C", "C", "C", "C", "C", "C", "C", "C", "C", "C", "Nb", "Nb", "Nb", "Nb", "Nb", "Nb", "Nb", "Nb", "Nb", "Nb", "Nb", "C", "C", "C", "C", "C", "C", "C", "C", "C", "C", "C", "Nb", "Nb", "Nb", "Nb", "Nb", "Nb", "Nb", "Nb", "Nb", "Nb", "Nb", "C", "C", "C", "C", "C", "C", "C", "C", "C", "C", "C", "Nb", "Nb", "Nb", "Nb", "Nb", "Nb", "Nb", "Nb", "Nb", "Nb", "Nb", "C", "C", "C", "C", "C", "C", "C", "C", "C", "C", "C", "Sb", "Sb", "Sb", "Sb", "Sb", "Sb", "Sb", "Sb", "Sb", "Sb", "Sb", "Sb", "Sb", "Sb", "Sb", "Sb", "Sb", "Sb", "Sb", "Sb", "Sb", "Sb", "Sb", "Sb", "Sb", "Sb", "Sb", "Sb", "Sb", "Sb", "Sb", "Sb", "Sb", "Sb", "Sb", "Sb", "Sb", "Sb", "Sb", "Sb", "Sb", "Sb"], "positions_angstrom": [[-14.241, 17.404, 5.676], [-11.076, 14.24, 5.676], [-14.241, 14.24, 5.676], [-7.912, 11.076, 5.676], [-11.076, 11.076, 5.676], [-4.747, 7.911, 5.676], [-7.912, 7.911, 5.676], [-1.583, 4.746, 5.676], [-4.747, 4.746, 5.676], [1.582, 1.582, 5.676], [-1.583, 1.582, 5.676], [3.164, 3.163, 5.5], [-12.659, 15.822, 5.5], [-15.823, 15.822, 5.5], [-9.494, 12.657, 5.5], [-12.659, 12.657, 5.5], [-6.33, 9.492, 5.5], [-9.494, 9.492, 5.5], [-3.165, 6.328, 5.5], [-6.33, 6.328, 5.5], [-0.001, 3.163, 5.5], [-3.165, 3.163, 5.5], [-15.823, 15.823, 7.774], [-12.658, 12.658, 7.774], [-12.658, 15.823, 7.774], [-9.494, 9.494, 7.774], [-9.494, 12.658, 7.774], [-6.329, 6.329, 7.774], [-6.329, 9.494, 7.774], [-3.164, 3.164, 7.774], [-3.164, 6.329, 7.774], [0.0, 0.0, 7.774], [0.0, 3.164, 7.774], [-14.24, 17.405, 7.774], [-11.076, 14.24, 7.774], [-14.24, 14.24, 7.774], [-7.911, 11.076, 7.774], [-11.076, 11.076, 7.774], [-4.747, 7.911, 7.774], [-7.911, 7.911, 7.774], [-1.582, 4.747, 7.774], [-4.747, 4.747, 7.774], [1.582, 1.582, 7.774], [-1.582, 1.582, 7.774], [-14.218, 17.383, 10.019], [-11.104, 14.27, 9.973], [-14.266, 14.264, 10.012], [-7.896, 11.062, 9.962], [-11.072, 11.074, 9.947], [-4.749, 7.912, 10.024], [-7.882, 7.883, 10.006], [-1.591, 4.758, 9.955], [-4.78, 4.779, 9.995], [1.609, 1.558, 9.98], [-1.577, 1.58, 9.945], [0.008, -0.009, 10.039], [-12.66, 15.821, 10.055], [-15.824, 15.822, 10.059], [-9.498, 12.662, 10.007], [-12.663, 12.662, 10.032], [-6.327, 9.489, 10.056], [-9.484, 9.483, 10.022], [-3.167, 6.329, 10.051], [-6.331, 6.328, 10.059], [0.006, 3.158, 10.007], [-3.173, 3.172, 10.014], [-15.841, 15.838, 12.217], [-12.646, 12.645, 12.111], [-12.647, 15.81, 12.214], [-9.502, 9.502, 12.099], [-9.495, 12.66, 12.078], [-6.331, 6.328, 12.227], [-6.353, 9.514, 12.18], [-3.158, 3.157, 12.085], [-3.145, 6.307, 12.168], [-19.003, 15.837, 12.123], [-0.002, 3.167, 12.079], [-14.254, 17.414, 12.371], [-11.052, 14.213, 12.316], [-14.232, 14.227, 12.364], [-7.94, 11.102, 12.294], [-11.069, 11.068, 12.268], [-4.747, 7.907, 12.376], [-7.933, 7.929, 12.356], [-1.558, 4.719, 12.279], [-4.73, 4.725, 12.343], [-17.434, 17.431, 12.329], [-1.596, 1.594, 12.266], [-17.1, 20.232, 15.33], [-32.037, 35.175, 15.321], [-22.132, 25.274, 15.333], [-18.152, 24.457, 15.258], [-27.11, 30.242, 15.286], [-22.945, 29.249, 15.319], [-28.058, 34.362, 15.28], [-14.768, 21.069, 16.892], [-29.714, 36.017, 16.869], [-19.794, 26.099, 16.886], [-18.885, 22.027, 16.77], [-24.72, 31.023, 16.823], [-23.813, 26.954, 16.894], [-28.835, 31.973, 16.812], [-16.58, 22.879, 19.325], [-15.676, 18.81, 19.325], [-21.552, 27.852, 19.325], [-20.648, 23.783, 19.325], [-26.525, 32.825, 19.325], [-25.621, 28.756, 19.325], [-30.594, 33.729, 19.325], [-17.333, 20.468, 20.836], [-32.252, 35.387, 20.836], [-22.306, 25.441, 20.836], [-18.237, 24.537, 20.836], [-27.279, 30.414, 20.836], [-23.21, 29.51, 20.836], [-28.183, 34.482, 20.836], [-14.922, 21.222, 23.107], [-29.841, 36.14, 23.107], [-19.895, 26.194, 23.107], [-18.991, 22.126, 23.107], [-24.868, 31.167, 23.107], [-23.964, 27.098, 23.107], [-28.936, 32.071, 23.107], [-16.58, 22.879, 24.617], [-15.676, 18.81, 24.617], [-21.552, 27.852, 24.617], [-20.648, 23.783, 24.617], [-26.525, 32.825, 24.617], [-25.621, 28.756, 24.617], [-30.594, 33.729, 24.617]]}, "structure_relaxed_by_DFT": {"cell_angstrom": [[3.165, 3.165, 0.0], [-18.987, 15.823, 0.0], [0.0, 0.0, 30.117]], "elements": ["Nb", "Nb", "Nb", "Nb", "Nb", "Nb", "Nb", "Nb", "Nb", "Nb", "Nb", "C", "C", "C", "C", "C", "C", "C", "C", "C", "C", "C", "Nb", "Nb", "Nb", "Nb", "Nb", "Nb", "Nb", "Nb", "Nb", "Nb", "Nb", "C", "C", "C", "C", "C", "C", "C", "C", "C", "C", "C", "Nb", "Nb", "Nb", "Nb", "Nb", "Nb", "Nb", "Nb", "Nb", "Nb", "Nb", "C", "C", "C", "C", "C", "C", "C", "C", "C", "C", "C", "Nb", "Nb", "Nb", "Nb", "Nb", "Nb", "Nb", "Nb", "Nb", "Nb", "Nb", "C", "C", "C", "C", "C", "C", "C", "C", "C", "C", "C", "Sb", "Sb", "Sb", "Sb", "Sb", "Sb", "Sb", "Sb", "Sb", "Sb", "Sb", "Sb", "Sb", "Sb", "Sb", "Sb", "Sb", "Sb", "Sb", "Sb", "Sb", "Sb", "Sb", "Sb", "Sb", "Sb", "Sb", "Sb", "Sb", "Sb", "Sb", "Sb", "Sb", "Sb", "Sb", "Sb", "Sb", "Sb", "Sb", "Sb", "Sb", "Sb"], "positions_angstrom": [[-14.241, 17.404, 5.676], [-11.076, 14.24, 5.676], [-14.241, 14.24, 5.676], [-7.912, 11.076, 5.676], [-11.076, 11.076, 5.676], [-4.747, 7.911, 5.676], [-7.912, 7.911, 5.676], [-1.583, 4.746, 5.676], [-4.747, 4.746, 5.676], [1.582, 1.582, 5.676], [-1.583, 1.582, 5.676], [3.164, 3.163, 5.5], [-12.659, 15.822, 5.5], [-15.823, 15.822, 5.5], [-9.494, 12.657, 5.5], [-12.659, 12.657, 5.5], [-6.33, 9.492, 5.5], [-9.494, 9.492, 5.5], [-3.165, 6.328, 5.5], [-6.33, 6.328, 5.5], [-0.001, 3.163, 5.5], [-3.165, 3.163, 5.5], [-15.823, 15.823, 7.774], [-12.658, 12.658, 7.774], [-12.658, 15.823, 7.774], [-9.494, 9.494, 7.774], [-9.494, 12.658, 7.774], [-6.329, 6.329, 7.774], [-6.329, 9.494, 7.774], [-3.164, 3.164, 7.774], [-3.164, 6.329, 7.774], [0.0, 0.0, 7.774], [0.0, 3.164, 7.774], [-14.24, 17.405, 7.774], [-11.076, 14.24, 7.774], [-14.24, 14.24, 7.774], [-7.911, 11.076, 7.774], [-11.076, 11.076, 7.774], [-4.747, 7.911, 7.774], [-7.911, 7.911, 7.774], [-1.582, 4.747, 7.774], [-4.747, 4.747, 7.774], [1.582, 1.582, 7.774], [-1.582, 1.582, 7.774], [-14.23, 17.39, 10.007], [-11.102, 14.262, 9.962], [-14.262, 14.257, 9.994], [-7.898, 11.063, 9.947], [-11.072, 11.072, 9.945], [-4.744, 7.908, 10.005], [-7.888, 7.883, 9.988], [-1.596, 4.76, 9.949], [-4.781, 4.776, 9.983], [1.604, 1.561, 9.971], [-1.572, 1.57, 9.943], [0.009, -0.009, 10.051], [-12.665, 15.825, 10.05], [-15.823, 15.819, 10.06], [-9.495, 12.659, 10.034], [-12.666, 12.663, 10.048], [-6.324, 9.484, 10.058], [-9.484, 9.484, 10.043], [-3.172, 6.332, 10.037], [-6.332, 6.33, 10.056], [0.002, 3.16, 10.037], [-3.169, 3.169, 10.037], [-15.84, 15.836, 12.204], [-12.64, 12.638, 12.123], [-12.646, 15.807, 12.195], [-9.502, 9.5, 12.106], [-9.49, 12.654, 12.095], [-6.334, 6.33, 12.21], [-6.35, 9.511, 12.177], [-3.155, 3.153, 12.091], [-3.147, 6.31, 12.165], [-19.005, 15.838, 12.149], [-0.004, 3.168, 12.097], [-14.244, 17.405, 12.296], [-11.063, 14.224, 12.247], [-14.234, 14.23, 12.29], [-7.93, 11.094, 12.229], [-11.067, 11.066, 12.195], [-4.745, 7.906, 12.302], [-7.918, 7.916, 12.274], [-1.565, 4.728, 12.217], [-4.739, 4.735, 12.268], [-17.418, 17.416, 12.251], [-1.601, 1.602, 12.209], [-16.975, 20.103, 15.019], [-32.017, 35.159, 15.232], [-22.13, 25.275, 15.244], [-18.18, 24.498, 15.004], [-27.115, 30.254, 15.037], [-22.948, 29.25, 15.156], [-28.041, 34.354, 15.182], [-14.755, 21.058, 16.726], [-29.701, 36.01, 16.763], [-19.778, 26.088, 16.758], [-18.82, 21.974, 16.311], [-24.726, 31.032, 16.596], [-23.83, 26.972, 16.753], [-28.809, 31.959, 16.658], [-16.575, 22.876, 19.023], [-15.671, 18.808, 19.023], [-21.548, 27.849, 19.023], [-20.644, 23.78, 19.023], [-26.521, 32.822, 19.023], [-25.616, 28.753, 19.023], [-30.589, 33.726, 19.023], [-17.328, 20.465, 20.533], [-32.247, 35.384, 20.533], [-22.301, 25.438, 20.533], [-18.232, 24.534, 20.533], [-27.274, 30.411, 20.533], [-23.205, 29.507, 20.533], [-28.178, 34.48, 20.533], [-14.917, 21.219, 22.804], [-29.836, 36.137, 22.804], [-19.89, 26.192, 22.804], [-18.986, 22.123, 22.804], [-24.863, 31.164, 22.804], [-23.959, 27.096, 22.804], [-28.932, 32.068, 22.804], [-16.575, 22.876, 24.314], [-15.671, 18.808, 24.314], [-21.548, 27.849, 24.314], [-20.644, 23.78, 24.314], [-26.521, 32.822, 24.314], [-25.616, 28.753, 24.314], [-30.589, 33.726, 24.314]]}, "work_of_adhesion_is_capped": "The calculated work to part is larger than the metal's own work of cohesion, so the work of adhesion is the latter. The work to part is the interface's, and a margin of under about 0.1 J/m² doesn't settle which would break first.", "run_times": ["search of a film's placings with PET-MAD (130 atoms): 90 s on 16 vCPUs (AMD EPYC).", "r²SCAN+rVV10 relaxation of a slab, 5 runs (42 to 130 atoms): 42 to 616 s each on 16 vCPUs (AMD EPYC, Intel Xeon)."]}